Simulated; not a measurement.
{"formula": "Ta5W4Mo", "space_group": "P4/mmm", "property": "plasma frequency and Fermi velocity", "method": {"name": "r²SCAN", "program": "The DFT code and BoltzTraP2 26.3.1", "known_error": "In our tests on 28 metals, its plasma frequencies missed the measured ones by 13% in the median and were mostly too high, most of all in the magnets Fe and FeSn, at 1.7 and 2.6 times the measured."}, "notes": ["BoltzTraP2 interpolated the bands from 1965 irreducible k-points. The sums over the Fermi surface are at 300 K, without spin–orbit coupling. The plasma frequency is Drude's, unscreened. All electrons are taken to have one mean free path λ, which isn't calculated. Correlations that make electrons heavier are left out."], "values": {"plasma_frequency_eV": 7.34, "rms_fermi_velocity_1e5_m_per_s": 6.65, "resistivity_times_mean_free_path_1e-16_ohm_m2": 7.02, "lowest_plasma_frequency_eV": 6.56, "highest_plasma_frequency_eV": 7.7, "resistivity_times_mean_free_path_along_best_axis_1e-16_ohm_m2": 6.36, "resistivity_times_mean_free_path_along_worst_axis_1e-16_ohm_m2": 8.83}, "structure": {"cell": {"a": 3.221, "c": 16.165}, "sites": [["Ta", "1a", 0, 0, 0], ["Ta", "2g", 0, 0, 0.2003], ["Ta", "2g", 0, 0, 0.4007], ["W", "2h", 0.5, 0.5, 0.1001], ["W", "2h", 0.5, 0.5, 0.3002], ["Mo", "1d", 0.5, 0.5, 0.5]], "relaxed_in": "r²SCAN", "starting_structure": "a calculated one from the Alexandria database"}, "ground_state": {"method": "r²SCAN", "program": "dft", "energy_above_hull_meV_per_atom": 10, "magnetic_order": "none"}, "notes_on_the_results": {"notes": ["The plasma frequency is 7.70 eV in the ab plane and 6.56 along c, with a root mean square of 7.34. On their own k-mesh, these sums have 0.78 states per eV and atom at the Fermi level.", "The resistivity times λ is 6.36 × 10⁻¹⁶ Ω m² in the ab plane and 8.83 along c, with a harmonic mean of 7.02."]}, "run_times": {"this_property": ["r²SCAN single point with band energies (10 atoms, 288 k-points, bands at 56 k-points): 19 s on 4 vCPUs (AMD EPYC).", "r²SCAN single point with band energies, 9 runs (10 atoms, 288 k-points): from 9 s (bands at 132 k-points) to 24 s (bands at 814 k-points) on 16 vCPUs (AMD EPYC), summing to 2.7 min.", "BoltzTraP2, band interpolation and Boltzmann transport, 5 runs (10 atoms, 15 bands): from 11 s (132 irreducible k-points) to 38 s (1,965 irreducible k-points) on 4 vCPUs (AMD EPYC), summing to 1.7 min.", "Together these used 51 vCPU-minutes."]}}